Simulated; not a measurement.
{"material": "amorphous Si₇₇Mg₂₃ oxynitride with 32% N", "nominal_atomic_percent": {"Mg": 9.11, "N": 19.33, "O": 41.08, "Si": 30.48}, "how_its_cells_were_made": "The learned potential PET-MAD-S 1.6 cooled 6 melts of about 98 atoms (starting temperature 3600 to 4100 K) at 80 to 91 K/ps, with its pressure corrected to DFT's, to 45% of their starting temperature, and then to 300 K in a few ps. VASP, in r²SCAN+rVV10 without spin, then relaxed each glass's atoms and volume at 0 K. Springs kept the hot anions from pairing. So fast a quench leaves more disorder than a real glass has, and the composition may really crystallise or unmix.", "cell": "Number 5 of 6. One cell's values scatter about the glass's.", "atoms_in_the_cell": {"Mg": 9, "N": 20, "O": 41, "Si": 31}, "structure": {"method": "A learned potential's quench, last relaxed in r²SCAN+rVV10 by our DFT code.", "cubic_cell_side_angstrom": 10.594, "positions_angstrom": {"Mg": [[6.13, 7.65, 7.79], [8.27, 8.76, 9.77], [6.5, 4.2, 6.99], [3.37, 8.07, 8.54], [5.21, 7.89, 0.33], [0.39, 10.38, 2.05], [4.72, 6.17, 2.98], [9.2, 6.72, 7.26], [5.17, 1.83, 5.83]], "N": [[4.65, 3.07, 1.3], [0.39, 0.36, 8.04], [0.95, 3.76, 3.38], [4.53, 9.62, 4.47], [2.5, 10.11, 6.29], [7.39, 2.49, 0.63], [4.16, 9.64, 9.82], [3.55, 6.23, 0.4], [8.87, 0.02, 1.36], [4.19, 1.64, 3.98], [3.81, 3.86, 9.38], [1.51, 8.39, 8.8], [3.96, 4.4, 3.61], [0.74, 6.8, 0.47], [5.95, 7.18, 4.44], [1.9, 3.92, 0.88], [1.79, 3.91, 7.42], [10.51, 6.15, 4.13], [7.54, 7.95, 0.9], [8.83, 7.84, 5.16]], "O": [[4.61, 3.43, 6.85], [2.22, 5.44, 5.17], [10.28, 4.16, 5.73], [6.55, 9.19, 8.95], [2.97, 1.45, 10.51], [5.22, 6.55, 9.11], [7.12, 3.44, 8.63], [8.69, 4.08, 3.8], [2.22, 6.06, 2.65], [8.22, 6.42, 2.92], [1.99, 10.21, 3.67], [0.59, 6.4, 6.88], [10.43, 9.84, 5.26], [9.56, 8.77, 7.53], [10.2, 9.19, 10.06], [7.25, 6.24, 6.72], [6.5, 5.25, 1.24], [8.64, 0.38, 6.56], [9.86, 2.68, 1.49], [4.42, 8.2, 6.94], [8.13, 1.67, 3.24], [2.96, 1.64, 7.87], [9.01, 5.44, 0.65], [9.63, 8.57, 2.67], [6.3, 3.38, 3.0], [7.01, 9.42, 3.14], [1.41, 1.41, 1.99], [1.68, 7.99, 5.0], [9.03, 6.94, 9.18], [2.83, 6.1, 8.38], [5.03, 0.08, 7.14], [0.23, 5.14, 9.1], [1.85, 9.52, 0.73], [3.92, 10.53, 1.87], [5.89, 1.19, 9.34], [8.48, 1.1, 9.1], [6.9, 2.86, 5.47], [9.84, 2.68, 7.58], [1.15, 1.82, 5.98], [7.19, 8.85, 6.39], [4.89, 7.99, 2.25]], "Si": [[8.92, 9.39, 6.08], [8.58, 1.65, 1.63], [9.36, 7.28, 3.66], [1.09, 6.55, 5.29], [7.57, 2.95, 4.03], [10.01, 6.09, 10.15], [2.36, 4.76, 3.68], [6.28, 3.59, 1.29], [1.06, 8.36, 10.42], [7.81, 6.32, 1.35], [3.62, 0.14, 3.46], [3.3, 3.03, 0.23], [10.21, 4.47, 4.14], [0.21, 9.34, 8.47], [3.24, 10.5, 0.4], [5.4, 10.35, 8.83], [5.63, 8.59, 3.56], [0.86, 2.88, 1.88], [8.16, 9.22, 1.98], [4.53, 2.97, 3.05], [1.79, 0.81, 7.12], [3.98, 5.58, 9.53], [4.18, 9.58, 6.16], [9.43, 1.14, 7.79], [0.5, 3.14, 6.66], [1.41, 9.57, 5.06], [7.23, 2.13, 9.51], [2.08, 5.73, 1.05], [1.39, 5.44, 8.0], [7.18, 7.42, 5.5], [3.35, 3.24, 7.84]]}}, "density": {"method": "The volume that VASP's r²SCAN+rVV10 gave after the learned potential's quench.", "known_error": "It was 4% from the measured density (root mean square) in 45 oxide glasses and dense films.", "g_per_cm3": 2.83}, "thermal_conductivity": {"method": "Calculated by the harmonic theory of Allen and Feldman, in r²SCAN+rVV10 without spin, by our plane-wave PAW DFT code. That relaxed the cell's atoms again at its volume, to 0.003 eV/Å, and found its force constants by perturbation theory, at 500 eV and Γ. They were interpolated to 4×4×4 wavevectors, with the long-ranged forces of the Born charges. A mode's diffusivity sums its couplings to the others by the heat flux, and we gave that sum's delta function a Gaussian's standard deviation of 1.6 meV, which is four spacings of the lower half of the modes. The modes have Bose–Einstein statistics, and the structure is frozen at every temperature. Anharmonicity, the long free paths of sound waves, any electrons' heat and a film's interfaces are left out.", "known_error": "It usually reads low, and it failed its check on films. For about 55 bulk oxide glasses at room temperature, it gave a median 0.8 of the measured value, and 0.65 to 1.1 for eight in ten. About a quarter of those were measured as diffusivities, which we multiplied by our own heat capacities. For 19 oxide and nitride films the median was 0.8 too, but that range was 0.5 to 1.6, and it predicted the changes between one laboratory's films no better than assuming none. In–Zn and In–Ga–Zn oxides read 0.45 to 0.75, and no oxide of Hf or Zr could be checked. Other temperatures are nearly unchecked, and the cold values can be much lower still, as Si₃N₄'s was at 100 K.", "at_300_k_w_per_m_k": 1.11, "along_x_y_and_z_at_300_k_w_per_m_k": [1.08, 1.15, 1.1], "by_temperature_w_per_m_k": {"100 K": 0.472, "150 K": 0.712, "200 K": 0.887, "250 K": 1.01, "300 K": 1.11, "400 K": 1.24, "500 K": 1.32, "600 K": 1.37}}, "dielectric_response": {"method": "Perturbation theory in r²SCAN+rVV10 by our DFT code, on a shifted 2×2×2 mesh, with the ions' part from the harmonic modes at Γ. One soft mode can dominate that part in a cell.", "known_error": "These weren't themselves checked against measurements. In 356 oxide cells both constants were a median 2% above those of a method in VASP, whose static constant erred by about 25% against measured oxides. That one was 1.6 to 1.8 times too high for five of nine films with much La or Zr, and only 0.4 to 0.6 of the four highest measured constants, those of Nb₂O₅, SrTa₂O₆, LaLuO₃ and a bismuth borate.", "electronic_dielectric_constant": 2.96, "static_dielectric_constant": 8.31, "mean_born_charges_e": {"Mg": 2.12, "N": -2.13, "O": -1.82, "Si": 3.16}}, "run_times": ["r²SCAN+rVV10 relaxation, perturbation theory with a field and Allen–Feldman sums in our DFT code (101 atoms): 403 s on 16 vCPUs (AMD EPYC)."]}